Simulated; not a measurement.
{"formula": "SrPtSn", "space_group": "C2/m", "property": "Bader charges", "method": {"name": "r²SCAN, with Bader's analysis of the density", "program": "our DFT code", "known_error": "In our tests on over 100 crystals, our DFT code's and VASP's mean charges of an element differed by 0.01 e in the median, and by about 0.3 e at most, in perchlorates, where our DFT code's match a calculation with all the electrons."}, "notes": ["A Bader charge is not an oxidation state: in a salt it's usually smaller, and in an alloy it also counts how the atoms share the space.", "Our own script averages the atoms' charges, and gives any maximum of the density on a bond between two like atoms of a non-metal or metalloid to those atoms.", "Electrons between the atoms, as in an electride, count as an atom's unless the density has a maximum there.", "The values leave out spin–orbit coupling."], "values": {"mean_charges_e": {"Sr": 1.41, "Pt": -1.31, "Sn": -0.1}, "mean_basin_volumes_Å3": {"Sr": 20.2, "Pt": 29.3, "Sn": 30.8}}, "structure": {"cell": {"a": 12.046, "b": 4.661, "c": 5.815, "beta": 100.73}, "sites": [["Sr", "4i", 0.1216, 0, 0.3215], ["Pt", "4i", 0.2024, 0, 0.8613], ["Sn", "4i", 0.4032, 0, 0.1775]], "relaxed_in": "r²SCAN", "starting_structure": "a calculated one from the Alexandria database"}, "ground_state": {"method": "r²SCAN", "program": "our DFT code", "energy_above_hull_meV_per_atom": 40, "magnetic_order": "none"}, "notes_on_the_results": {"notes": ["The remaining notes are on the crystal's structure and ground state.", "The crystal lies 40 meV per atom above another structure of this formula, a measured one (COD 1535520) in space group Pnma."]}, "run_times": {"this_property": ["Our DFT code, r²SCAN single point with Bader charges (6 atoms, 576 k-points): 58 s on 4 vCPUs (Intel Xeon)."]}}